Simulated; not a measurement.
{"formula": "C19H13NO", "space_group": "P-1", "property": "refractive index and optical absorption", "method": {"name": "r²SCAN+rVV10 by independent particles, moved to HSE06's gap, without excitons, local fields, phonons or spin–orbit coupling", "program": "dft", "known_error": "In our tests on three crystals of molecules or rare-gas atoms the refractive index was 6 to 9% too high, partly because their relaxed cells are denser than the measured ones."}, "notes": ["Local fields, which are strong in a molecule or a molecular ion, would lower the index most along its bonds, and can halve the birefringence, though they hardly changed a carbonate's.", "The onsets rest on HSE06's gap, which is too narrow in such crystals, and leave out excitons, which lower a real edge and so take back much of that error, or reverse it. In our two tests, that gap lay 0.3 and 0.4 eV above the measured edge of absorption.", "Coordinates of k are in the reciprocal axes of the conventional cell.", "The remaining notes are on the crystal's structure and ground state.", "In a crystal of molecules, the gap in r²SCAN+rVV10 was typically 35 to 45% narrower than by G₀W₀ in our tests."], "caution": "Some of these results are doubtful; see the notes after them.", "structure": {"cell": {"a": 8.392, "b": 8.935, "c": 9.286, "alpha": 67.39, "beta": 78.17, "gamma": 77.56}, "sites": [["C", "2i", 0.0024, 0.179, 0.2967], ["C", "2i", 0.014, 0.9542, 0.7408], ["C", "2i", 0.0362, 0.2272, 0.8132], ["C", "2i", 0.0485, 0.3643, 0.8477], ["C", "2i", 0.1143, 0.9115, 0.2798], ["C", "2i", 0.143, 0.1831, 0.3489], ["C", "2i", 0.1619, 0.9512, 0.8014], ["C", "2i", 0.1643, 0.092, 0.8433], ["C", "2i", 0.181, 0.3636, 0.9147], ["C", "2i", 0.221, 0.6321, 0.2928], ["C", "2i", 0.227, 0.5375, 0.451], ["C", "2i", 0.2596, 0.9184, 0.3289], ["C", "2i", 0.273, 0.0524, 0.3621], ["C", "2i", 0.297, 0.0951, 0.9123], ["C", "2i", 0.3058, 0.2279, 0.9494], ["C", "2i", 0.3335, 0.5925, 0.1759], ["C", "2i", 0.3497, 0.4025, 0.493], ["C", "2i", 0.4536, 0.4555, 0.2189], ["C", "2i", 0.4631, 0.3617, 0.3768], ["H", "2i", 0.047, 0.5301, 0.1771], ["H", "2i", 0.1006, 0.7218, 0.7178], ["H", "2i", 0.138, 0.5714, 0.54], ["H", "2i", 0.155, 0.2859, 0.3784], ["H", "2i", 0.1875, 0.4704, 0.9408], ["H", "2i", 0.3251, 0.6698, 0.0536], ["H", "2i", 0.3612, 0.8189, 0.3387], ["H", "2i", 0.3561, 0.3309, 0.6166], ["H", "2i", 0.3867, 0.0573, 0.3973], ["H", "2i", 0.392, -0.0114, 0.9346], ["H", "2i", 0.4067, 0.2282, 1.0055], ["H", "2i", 0.44, 0.7427, 0.5934], ["H", "2i", 0.4574, 0.5792, 0.8693], ["O", "2i", 0.2778, 0.8358, 0.8176], ["N", "2i", 0.098, 0.7751, 0.2506]], "relaxed_in": "r²SCAN+rVV10", "starting_structure": "a measured one from the Crystallography Open Database"}, "values": {"refractive_index_at_long_wavelengths": 1.93, "electronic_permittivity": 3.72, "refractive_index_at_589_nm": 2.03, "refractive_index_at_589_nm_by_polarisation": {"at 47° from c": 1.69, "at 37° from b": 2.15, "at 47° from a": 2.2}, "birefringence_at_long_wavelengths": 0.412, "birefringence_at_589_nm": 0.518, "abbe_number": 10, "onset_of_direct_absorption_at_1_per_μm_eV": 3.13, "onset_above_band_gap_eV": 0.05, "onset_of_direct_absorption_at_10_per_μm_eV": 3.29, "direct_absorption_at_589_nm_per_μm": 0, "efficiency_of_an_ideal_solar_cell_0.5_μm_thick_by_direct_absorption_percent": 2.0}, "ground_state": {"method": "r²SCAN+rVV10", "program": "dft", "energy_above_hull_meV_per_atom": 178, "magnetic_order": "none"}, "notes_on_the_results": {"notes": ["Every transition is moved up by 0.64 eV, which makes the least direct gap 3.12 eV, as in HSE06. The band gap in HSE06 is 3.07 eV, and without phonons nothing is absorbed between the two.", "The transition across r²SCAN+rVV10's least direct gap, at a point near k = (−0.4, 0.2, 0.45), is weak: its Kane energy 2|p|²/m is 0.02 eV, as a mean over polarisations. The first transition at that point whose mean Kane energy is 1 eV or more lies 0.21 eV higher.", "Some polarisation reaches 1 per μm at 3.12 eV, but from 3.61 to 3.90 eV none does, and only at 4.21 eV do they all. The first polarisation lies at 32° from c and the last at 42° from c, 66° apart. In between, the strongest absorption falls back to 0.00 per μm, at 3.75 eV.", "Up to 10 eV, the mean ε₂, smoothed by 0.1 eV, has 5 peaks, of which the lowest in energy and the most prominent are 3.8 at 3.4 eV, 7.3 at 4.6 eV, 6.2 at 5.8 eV and 2.6 at 6.9 eV.", "Sunlight (AM1.5G) offers 1.5 mA/cm² above the band gap of 3.07 eV, of which a film 500 nm thick on a mirror, with no reflection at its front, absorbs 0.8. With only the radiative loss of a perfect absorber with that gap, a film's efficiency would be 2.0%.", "A weaker band lies below the main absorption, and the onset at 1 per μm may be either's.", "The remaining notes are on the crystal's structure and ground state.", "Its volume ends 7% smaller than in the measured structure from which it began. The calculation leaves out thermal and zero-point expansion."]}, "run_times": {"this_property": ["HSE06 single point with band energies (68 atoms, 18 k-points, bands at 7 k-points): 45 s on 32 vCPUs (Intel Xeon).", "r²SCAN+rVV10 single point with independent-particle optics (68 atoms, 36 k-points, 256 bands, k·p interpolation between the k-points): 26 s on 16 vCPUs (AMD EPYC).", "r²SCAN+rVV10 single point with independent-particle optics (68 atoms, 36 k-points, 1 k-point for the optics, 87 empty bands): 26 s on 16 vCPUs (AMD EPYC).", "Together these used 38 vCPU-minutes."]}}